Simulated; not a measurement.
{"formula": "FeRu6Al5", "space_group": "Immm", "property": "altermagnetism and spin splitting", "method": {"name": "r²SCAN", "program": "dft", "known_error": "Its classing of a given order agreed with a second analysis for all 137 antiferromagnets in our tests, so it is as sure as the calculated order and structure."}, "notes": ["The remaining notes are on the crystal's structure and ground state.", "r²SCAN puts the magnetic metals Cr, Fe and Co too low in energy beside many of their compounds, so one that has been made can seem unstable, most of all where that element is among its competing phases.", "r²SCAN can give a metal moments that are too large, or that the real one lacks, and can choose the wrong order."], "structure": {"cell": {"a": 4.21, "b": 5.951, "c": 12.621}, "sites": [["Fe", "2a", 0, 0, 0], ["Ru", "4h", 0, 0.2527, 0.5], ["Ru", "8l", 0, 0.2485, 0.1651], ["Al", "2d", 0.5, 0, 0.5], ["Al", "4i", 0, 0, 0.3329], ["Al", "4j", 0.5, 0, 0.1663]], "relaxed_in": "r²SCAN", "starting_structure": "a calculated one from the Alexandria database"}, "values": {"is_altermagnet": false, "largest_spin_moment_within_a_sphere_μB": 2.91}, "ground_state": {"method": "r²SCAN", "program": "dft", "energy_above_hull_meV_per_atom": 6, "magnetic_order": "antiferromagnetic"}, "notes_on_the_results": {"notes": ["In the calculated order, spins are opposed in all of the Fe–Fe pairs at 4.21 Å and in all at 5.95 Å. The real crystal's pattern can be another.", "It isn't an altermagnet, since a translation takes one spin's atoms to the other's, which makes the two spins' bands the same at every k-point. None of the orders that were searched is one."]}}